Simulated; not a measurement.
{"formula": "LiCuIn2Se4", "space_group": "I-4", "property": "refractive index and optical absorption", "method": {"name": "r²SCAN+rVV10 by independent particles, moved to HSE06's gap, without excitons, local fields, phonons or spin–orbit coupling", "program": "dft", "known_error": "In our tests on 54 crystals with direct gaps over 1.2 eV, it missed the refractive index measured below the gap by 3% on average, while Abbe numbers were about a quarter too high, and absorption near the edge was often only half the measured."}, "notes": ["The onsets share the error of HSE06's gap. In our tests on 80 compounds of Cu or Ag, HSE06 missed the measured gap by 0.35 eV on average, and was usually too narrow.", "The remaining notes are on the crystal's structure and ground state.", "r²SCAN+rVV10 puts Cu's and Ag's filled d levels too high, so such a compound's gap is typically 0.6 to 1.1 eV too narrow, and can close."], "caution": "Some of these results are doubtful; see the notes after them.", "structure": {"cell": {"a": 5.832, "c": 11.72}, "sites": [["Li", "2a", 0, 0, 0], ["Cu", "2c", 0, 0.5, 0.25], ["In", "2b", 0, 0, 0.5], ["In", "2d", 0, 0.5, 0.75], ["Se", "8g", 0.2291, 0.257, 0.1281]], "relaxed_in": "r²SCAN+rVV10", "starting_structure": "a calculated one from the Materials Project"}, "values": {"refractive_index_at_long_wavelengths": 2.62, "electronic_permittivity": 6.85, "refractive_index_at_589_nm": 2.9, "refractive_index_at_589_nm_by_polarisation": {"across c": 2.93, "along c": 2.85}, "birefringence_at_long_wavelengths": 0.047, "birefringence_at_589_nm": 0.081, "abbe_number": null, "onset_of_direct_absorption_at_1_per_μm_eV": 1.58, "onset_above_band_gap_eV": 0.02, "onset_of_direct_absorption_at_10_per_μm_eV": 2.63, "direct_absorption_at_589_nm_per_μm": 5.9, "efficiency_of_an_ideal_solar_cell_0.5_μm_thick_by_direct_absorption_percent": 30.0}, "ground_state": {"method": "r²SCAN+rVV10", "program": "dft", "energy_above_hull_meV_per_atom": 5, "magnetic_order": "none"}, "notes_on_the_results": {"notes": ["Every transition is moved up by 0.74 eV, which makes the least direct gap 1.56 eV, as in HSE06. That is also its band gap.", "The transition across r²SCAN+rVV10's least direct gap, at Γ, is allowed: its Kane energy 2|p|²/m is 5.24 eV, as a mean over polarisations (5.5 across c and 4.7 along c). That is summed over the 3 transitions within about 0.03 eV of the lowest.", "The polarisations' onsets lie close together: their spread, from where one reaches 1 per μm to where all do, is 0.02 eV.", "Up to 9 eV, the mean ε₂, smoothed by 0.1 eV, has peaks of 6.5 at 3.0 eV, 8.1 at 5.1 eV and 8.2 at 6.6 eV.", "Light of 589 nm lies above the direct gap, so the index there is the real part of a complex one, which we haven't tested and which can change fast with the wavelength. The mean index rises by 0.1080 from 656 to 486 nm, for an Abbe number of 17.6, which doesn't count, since the crystal absorbs at or near those wavelengths.", "Sunlight (AM1.5G) offers 26.8 mA/cm² above the band gap of 1.56 eV, of which a film 500 nm thick on a mirror, with no reflection at its front, absorbs 25.8. With only the radiative loss of a perfect absorber with that gap, a film's efficiency would be 30.0%.", "Spin–orbit coupling, which is left out, narrows the band gap by 0.05 eV, and may move the onsets by as much."]}, "run_times": {"this_property": ["HSE06 single point with band energies (8 atoms, 75 k-points, bands at 4 k-points): 36 s on 16 vCPUs (Intel Xeon).", "r²SCAN+rVV10 single point with independent-particle optics (8 atoms, 144 k-points, 36-point k-mesh for the optics, 93 bands, k·p interpolation between the k-points): 52 s on 4 vCPUs (Intel Xeon).", "r²SCAN+rVV10 single point with independent-particle optics (8 atoms, 144 k-points, 1 k-point for the optics, 13 empty bands): 44 s on 4 vCPUs (Intel Xeon).", "Together these used 16 vCPU-minutes."]}}